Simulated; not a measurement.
{"formula": "K3PmBi2Se6", "space_group": "C2/m", "property": "effective masses", "method": {"name": "r²SCAN+rVV10 without spin–orbit coupling or phonons, as the bare bands' conductivity masses, averaged over each edge's carriers at 300 K", "program": "Our DFT code and BoltzTraP2 26.3.1", "known_error": "Without spin–orbit coupling, masses in compounds of Tl, Pb, Bi, Po or At can be far off, and in our tests on two lead chalcogenides were about four times the measured ones or more."}, "notes": ["A carrier's mass is the harmonic mean over directions.", "The distance to the next band is the least at one k-point, among the states within 0.1 eV of the edge.", "Spin–orbit coupling on its heavy atoms can change the masses markedly.", "Real 4f levels, which are left out, can lie within the gap, and then take the place of a band edge.", "Values are capped at 50 mₑ. A heavier mass is only rough, and the interpolation's noise can make it far too light.", "Coordinates of k are in the reciprocal axes of the conventional cell.", "The remaining notes are on the crystal's structure and ground state.", "Pm is calculated as trivalent, with its 4f electrons held in the core, so their moment and levels are left out. Its PAW file is pslibrary's, regenerated with an added f projector that was set by agreement with VASP.", "Without spin–orbit coupling, the gap in r²SCAN+rVV10 of a compound of Pb, Bi or Po can be far wider than the real one, as it is in PbTe and Bi₂Te₃.", "With spin–orbit coupling a gap in r²SCAN+rVV10 is usually too narrow, so it needn't be nearer the real one than the gap without.", "The ground state's values with spin–orbit coupling are our DFT code's without it, plus the changes that VASP finds in r²SCAN, since our DFT code can't add it with our PAW files that hold 4f electrons in the core."], "caution": "The crystal's structure or ground state is in some doubt; see the notes after the results.", "values": {"electron_mass_mₑ": 0.58, "electron_masses_by_direction_mₑ": {"along a": 0.4, "along b": 0.41, "normal to the ab plane": 6.4}, "electron_density_of_states_mass_mₑ": 0.93, "effective_density_of_conduction_states_at_300_K_per_cm3": 2.2e+19, "conduction_bottom_at": "zone-boundary point k = (0, 0, 0.5)", "distance_to_the_next_conduction_band_eV": 0.76, "hole_mass_mₑ": 0.97, "hole_masses_by_direction_mₑ": {"along a": 0.65, "along b": 0.65, "normal to the ab plane": "over 50"}, "hole_density_of_states_mass_mₑ": 5.6, "effective_density_of_valence_states_at_300_K_per_cm3": 3.3e+20, "valence_top_at": "zone-boundary point k = (0, 1, 0)", "distance_to_the_next_valence_band_eV": 0.14}, "structure": {"cell": {"a": 7.401, "b": 12.82, "c": 7.979, "beta": 108}, "sites": [["K", "2a", 0, 0, 0], ["K", "4g", 0, 0.332, 0], ["Pm", "2d", 0, 0.5, 0.5], ["Bi", "4h", 0, 0.1666, 0.5], ["Se", "4i", 0.2385, 0, 0.7149], ["Se", "8j", 0.2379, 0.3334, 0.7144]], "relaxed_in": "r²SCAN+rVV10", "starting_structure": "a calculated one from the Alexandria database"}, "ground_state": {"method": "r²SCAN+rVV10", "program": "our DFT code", "energy_above_hull_meV_per_atom": 0, "magnetic_order_without_4f_moments": "none"}, "notes_on_the_results": {"notes": ["Holes, whose edge lies at the zone-boundary point k = (0, 1, 0): 0.65 mₑ along a, 0.65 along b and 55 normal to the ab plane, with a harmonic mean of 0.97. Their density-of-states mass, with all bands and valleys, is 5.56 mₑ. At the edge's own wavevector, the next band lies 0.57 eV lower. Among the states within 0.1 eV of the edge, that vertical distance falls to about 0.14 eV.", "The remaining notes are on the crystal's structure and ground state.", "The ground state's band edges weren't searched for again with spin–orbit coupling, so its gap with that may be too wide."]}, "run_times": {"this_property": ["Our DFT code, r²SCAN+rVV10 single point with band energies, 6 runs (12 atoms, 3×3×3 k-mesh): from 12 s (bands at 53 k-points) to 44 s (bands at 320 k-points) on 16 vCPUs (Intel Xeon), summing to 2.6 min.", "BoltzTraP2, band interpolation and Boltzmann transport (12 atoms, 5 bands, 772 irreducible k-points): 29 s on 4 vCPUs (AMD EPYC).", "Together these used 43 vCPU-minutes."]}}